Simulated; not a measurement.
{"formula": "Cs2RuO4", "space_group": "Pnma", "property": "Bader charges", "method": {"name": "r²SCAN, with Bader's analysis of the density", "program": "our DFT code", "known_error": "In our tests on over 100 crystals, our DFT code's and VASP's mean charges of an element differed by 0.01 e in the median, and by about 0.3 e at most, in perchlorates, where our DFT code's match a calculation with all the electrons."}, "notes": ["A Bader charge is not an oxidation state: in a salt it's usually smaller, and in an alloy it also counts how the atoms share the space.", "Our own script averages the atoms' charges, and gives any maximum of the density on a bond between two like atoms of a non-metal or metalloid to those atoms.", "The remaining notes are on the crystal's structure and ground state.", "r²SCAN can choose the wrong magnetic order, or give one to a crystal that really has none."], "caution": "The crystal's structure or ground state is in some doubt; see the notes after the results.", "values": {"mean_charges_e": {"Cs": 0.89, "Ru": 2.04, "O": -0.95}, "mean_basin_volumes_Å3": {"Cs": 35.4, "Ru": 12.6, "O": 18.7}}, "structure": {"cell": {"a": 8.529, "b": 6.462, "c": 11.503}, "sites": [["Cs", "4c", 0.0105, 0.25, 0.2033], ["Cs", "4c", 0.3351, 0.25, 0.914], ["Ru", "4c", 0.2749, 0.25, 0.5787], ["O", "4c", 0.2029, 0.25, 0.4334], ["O", "4c", 0.4815, 0.25, 0.5826], ["O", "8d", 0.1986, 0.0261, 0.6477]], "relaxed_in": "r²SCAN", "starting_structure": "a calculated one from the Materials Project"}, "ground_state": {"method": "r²SCAN", "program": "our DFT code", "energy_above_hull_meV_per_atom": 0, "magnetic_order": "antiferromagnetic"}, "notes_on_the_results": {"notes": ["The remaining notes are on the crystal's structure and ground state.", "Without a U, the gap in r²SCAN of a compound with moments on an open d shell can be several times too narrow.", "The ground state leaves out spin–orbit coupling, which is strong on Ru, and can change or remove the moments, and with them the order and any gap."]}, "run_times": {"this_property": ["Our DFT code, r²SCAN single point with Bader charges (56 atoms, 36 k-points, spin-polarised): 1.7 min on 16 vCPUs (AMD EPYC)."]}}